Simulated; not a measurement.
{"formula": "La2MgZn6", "space_group": "P-3m1", "property": "orbital make-up of the electronic states", "method": {"name": "r²SCAN, with Löwdin's projections of the states", "program": "our DFT code", "known_error": "In our tests on 61 crystals, our DFT code and VASP agreed within 0.05 eV on a centre and 1 point on a share nine times in ten, but another choice of orbitals often changes a share by 10 to 60% of itself, and typically moves a centre by 0.1 eV, or by 0.3 for an early metal's d and 0.7 for a metal's p."}, "notes": ["Our DFT code projects the states on free atoms' orbitals, made orthogonal by Löwdin's method, and our own script averages over energy, so counts and shares are approximate.", "A shell's centre is the mean energy of the middle 80% of its filled states, over all its element's atoms, and its marks are the means around their 10% and 90% points. Its count includes its share of the bonds, so a formally empty shell has one too.", "In our tests against measurement (in arXiv:1505.05245 and arXiv:2007.11150), r²SCAN put the d states of Zn and Cd 1.6 to 3.2 eV too high.", "Energies are from the Fermi level, and states are counted down to −12 eV, or −17 for La 5d and Zn 3d. A shell may have gaps between its marks, so its centre is a mean and needn't be a level. Weight in a distant band can pull a mark far out, and the centre too.", "Densities of states are of both spins, and are converged to about 5%, except beside narrow peaks and in dips. Those at the Fermi level are averaged over about 0.1 eV, so beside a steep edge they take in its tail.", "The d shell of La is wide enough to take in part of the neighbours' states, so its weight in the filled states and at the Fermi level can be too high.", "The f shell of La is empty in the free atom, so its count is mixed in from other states, and its weight in the filled states and at the Fermi level depends much on the projection."], "caution": "Some of these results are doubtful; see the notes after them.", "values": {"filled_shells": {"La 5d": {"electrons_per_atom": 3.0, "centre_eV": -1.8, "lower_mark_eV": -5.5, "upper_mark_eV": -0.2}, "La 4f": {"electrons_per_atom": 0.2, "centre_eV": -1.13, "lower_mark_eV": -4.5, "upper_mark_eV": -0.1}, "Zn 3d": {"electrons_per_atom": 10.0, "centre_eV": -7.34, "lower_mark_eV": -7.7, "upper_mark_eV": -6.9}}, "states_at_the_fermi_level_per_eV_per_atom": 0.67, "mean_states_per_eV_per_atom_in_ranges_from_the_fermi_level": {"−1.5 to 0 eV": 0.55, "−0.3 to 0 eV": 0.65, "0 to 0.3 eV": 0.63, "0 to 1.5 eV": 0.47}, "shares_at_the_fermi_level_percent": {"La 5d": 51, "La 4f": 4, "Zn 3d": 1, "the rest": 43}, "states_at_the_fermi_level_per_eV_per_atom_of_its_element": {"La 5d": 1.56, "La 4f": 0.13, "Zn 3d": 0.009}}, "structure": {"cell": {"a": 5.983, "c": 5.967}, "sites": [["La", "2d", "1/3", "2/3", 0.1576], ["Mg", "1a", 0, 0, 0], ["Zn", "6i", 0.1814, 0.8186, 0.6492]], "relaxed_in": "r²SCAN", "starting_structure": "a calculated one from the Alexandria database"}, "ground_state": {"method": "r²SCAN", "program": "our DFT code", "energy_above_hull_meV_per_atom": 74, "magnetic_order": "none"}, "notes_on_the_results": {"notes": ["Within 1.5 eV of the Fermi level the density of states, per eV and atom and averaged over about 0.1 eV, is highest (0.68) at −0.05 eV. It stays above half of that from −1.58 to +1.08 eV, which reaches beyond those 1.5 eV. Within 1.5 eV of the Fermi level it is lowest (0.20) at +1.30 eV.", "The rest of the states lies in shells that aren't named, such as most elements' outer s, or in no orbital, as between the atoms. At the Fermi level it is so large that the named shells are a poor description. Most metals' empty p shells aren't projected on, so their neighbours' counts and shares take in part of that weight."]}, "run_times": {"this_property": ["Our DFT code, r²SCAN single point with density of states (9 atoms, 294 k-points, 1,859-point k-mesh for the density of states): 15 s on 16 vCPUs (AMD EPYC)."]}}